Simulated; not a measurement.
{"formula": "CaZnO2", "space_group": "P3_121", "property": "band gap under pressure", "method": {"name": "r²SCAN, from cells of slightly less and more volume with the shape and atoms relaxed, at 0 K", "program": "dft", "known_error": "In our tests of r²SCAN on nine mostly stiff crystals without moments, the gap's dE/d ln V was on average 1.0 eV from the measured one and its dE/dP 7 meV per GPa, though a soft crystal's error per GPa can be many times that."}, "notes": ["The remaining notes are on the crystal's structure and ground state.", "The gap in r²SCAN is typically 20 to 30% too narrow, by our tests."], "caution": "Some of these results are doubtful; see the notes after them.", "values": {"gap_slope_with_pressure_meV_per_GPa": 35.3, "gap_slope_with_log_volume_eV": -3.96, "least_direct_gap_slope_with_log_volume_eV": -3.95, "hydrostatic_bulk_modulus_GPa": 112}, "structure": {"cell": {"a": 5.466, "c": 6.373}, "sites": [["Ca", "3a", 0.355, 0, "1/3"], ["Zn", "3b", 0.395, 0, "5/6"], ["O", "6c", 0.0662, 0.6669, 0.9332]], "relaxed_in": "r²SCAN", "starting_structure": "a calculated one from the Alexandria database"}, "ground_state": {"method": "r²SCAN", "program": "dft", "energy_above_hull_meV_per_atom": 92, "band_gap_eV": 2.93, "magnetic_order": "none"}, "notes_on_the_results": {"notes": ["With 2% less and more volume (steps of 0.02 in ln V), and the shape and atoms relaxed, the pressure changes by +2.34 and −2.15 GPa, which is a bulk modulus of 112 GPa. Each 1% of volume changes a by 0.26% and c by 0.47%.", "The r²SCAN gap changes by +80 meV when squeezed and by −79 meV when stretched, so dE/d ln V is −3.96 eV and dE/dP is 35.3 meV per GPa.", "The gap stays direct, so the least direct gap has nearly the same slope.", "In this method a strain lowers the structure's energy, so it is mechanically unstable, and these results are for it with its symmetry kept.", "The remaining notes are on the crystal's structure and ground state.", "Another structure of this formula, one built by analogy with a form of SrZnO₂, in space group Pnma, lies 58 meV per atom below the crystal."]}, "run_times": {"this_property": ["r²SCAN relaxation in a fixed cell, 5 runs (12 atoms, 288 k-points): from 6 s (1 step) to 12 s (3 steps) on 16 vCPUs (AMD EPYC), summing to 50 s.", "r²SCAN single point with band energies, 3 runs (12 atoms, 72 k-points, bands at 45 k-points): 15 to 17 s each on 4 vCPUs (AMD EPYC), summing to 48 s.", "Together these used 17 vCPU-minutes."]}}